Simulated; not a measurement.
{"formula": "SrEuZnTe3", "space_group": "Cmcm", "property": "Bader charges", "method": {"name": "r²SCAN+rVV10, with Bader's analysis of the density", "program": "our DFT code", "known_error": "In our tests on over 100 crystals, our DFT code's and VASP's mean charges of an element differed by 0.01 e in the median, and by about 0.3 e at most, in perchlorates, where our DFT code's match a calculation with all the electrons."}, "notes": ["A Bader charge is not an oxidation state: in a salt it's usually smaller, and in an alloy it also counts how the atoms share the space.", "Our own script averages the atoms' charges, and gives any maximum of the density on a bond between two like atoms of a non-metal or metalloid to those atoms.", "The values leave out spin–orbit coupling.", "The remaining notes are on the crystal's structure and ground state.", "r²SCAN can make the volume of a compound of divalent Eu 5% too small.", "r²SCAN puts europium's filled 4f states too high, so the real gap may be much wider than r²SCAN's.", "r²SCAN+rVV10 can choose the wrong magnetic order, or give one to a crystal that really has none."], "caution": "The crystal's structure or ground state is in some doubt; see the notes after the results.", "values": {"mean_charges_e": {"Sr": 1.5, "Eu": 1.39, "Zn": 0.49, "Te": -1.13}, "mean_basin_volumes_Å3": {"Sr": 21.2, "Eu": 21.3, "Zn": 16.7, "Te": 45.3}}, "structure": {"cell": {"a": 4.427, "b": 14.588, "c": 12.082}, "sites": [["Sr", "4c", 0, 0.2461, 0.25], ["Eu", "4a", 0, 0, 0], ["Zn", "4c", 0, 0.5352, 0.25], ["Te", "4c", 0, 0.9221, 0.25], ["Te", "8f", 0, 0.3528, 0.5779]], "relaxed_in": "r²SCAN+rVV10", "starting_structure": "a calculated one from the Open Quantum Materials Database"}, "ground_state": {"method": "r²SCAN+rVV10", "program": "our DFT code", "energy_above_hull_meV_per_atom": 71, "magnetic_order": "ferromagnetic", "kind_of_order_is_decided_in_this_method": false}, "notes_on_the_results": {"notes": ["The remaining notes are on the crystal's structure and ground state.", "The magnetic order is undecided, since the lowest states are too close to rank with confidence."]}, "run_times": {"this_property": ["Our DFT code, r²SCAN+rVV10 single point with Bader charges (12 atoms, 320 k-points, spin-polarised): 99 s on 16 vCPUs (Intel Xeon)."]}}